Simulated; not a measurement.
{"formula": "NaMgIrH4", "space_group": "P2_1/m", "property": "electric field gradients and quadrupole couplings", "method": {"name": "r²SCAN", "program": "dft", "known_error": "These runs use's own PAW data, which differ from the ground state's."}, "notes": ["The gradients are for atoms at rest. Vzz is the tensor's principal value of largest size. A coupling is the size of eQVzz/h, for the isotope's tabulated quadrupole moment Q (Stone, IAEA, INDC(NDS)-0833, 2021). A site's number counts its element's sites in the structure's order.", "Spin–orbit coupling is left out, which can move the gradients at and beside Ir. In our tests it moved some heavy elements' by next to nothing, and Bi's in Bi₂Se₃ by over half.", "Our tests had no ²H.", "The remaining notes are on the crystal's structure and ground state.", "The gap in r²SCAN is typically 20 to 30% too narrow, by our tests."], "caution": "Some of these results are doubtful; see the notes after them.", "values": {"sites": {"Na": {"Vzz_1e21_V_per_m2": 1.65, "asymmetry": 0.91, "isotope": "23Na", "quadrupole_coupling_size_MHz": 4.16, "highest_NQR_line_MHz": 2.35}, "Mg": {"Vzz_1e21_V_per_m2": 2.95, "asymmetry": 0.65, "isotope": "25Mg", "quadrupole_coupling_size_MHz": 14.2, "highest_NQR_line_MHz": 3.98}, "Ir": {"Vzz_1e21_V_per_m2": -15.3, "asymmetry": 0.22, "Vzz_axis": "towards a neighbouring H", "isotope": "191Ir", "quadrupole_coupling_size_MHz": 301, "highest_NQR_line_MHz": 152}, "H1": {"Vzz_1e21_V_per_m2": 1.21, "asymmetry": 0.27, "isotope": "2H", "quadrupole_coupling_size_MHz": 0.084, "highest_NQR_line_MHz": 0.069}, "H2": {"Vzz_1e21_V_per_m2": 1.07, "asymmetry": 0.1, "isotope": "2H", "quadrupole_coupling_size_MHz": 0.074, "highest_NQR_line_MHz": 0.057}, "H3": {"Vzz_1e21_V_per_m2": 1.19, "asymmetry": 0.12, "isotope": "2H", "quadrupole_coupling_size_MHz": 0.082, "highest_NQR_line_MHz": 0.064}}}, "structure": {"cell": {"a": 5.333, "b": 4.818, "c": 6.188, "beta": 101.63}, "sites": [["Na", "2e", 0.1265, 0.25, 0.3869], ["Mg", "2e", 0.6643, 0.25, 0.9608], ["Ir", "2e", 0.1309, 0.25, 0.8878], ["H", "2e", 0.3551, 0.25, 0.1139], ["H", "2e", 0.8693, 0.25, 0.684], ["H", "4f", 0.2603, 0.0182, 0.7495]], "relaxed_in": "r²SCAN", "starting_structure": "a calculated one from the Alexandria database"}, "ground_state": {"method": "r²SCAN", "program": "dft", "energy_above_hull_meV_per_atom": 39, "magnetic_order": "none"}, "notes_on_the_results": {"notes": ["By Löwdin's projections in the DFT code, Ir's d orbitals hold 8.31 electrons, and dxy + dx²−y² − (dxz + dyz)/2 − dz² is +0.09, with z along the axis of Vzz. These counts move charge from anions to cations, so they compare only between sites with like neighbours, and to about 0.03 electron. A positive imbalance makes Vzz more positive, but uneven p orbitals, which aren't counted, often outweigh it.", "The gradient at Ir is less sure than the known error says.", "Where the asymmetry is near 1, Vzz's sign and axis say little."]}, "run_times": {"this_property": ["r²SCAN single point with electric field gradients (14 atoms, 240 k-points): 12 s on 4 vCPUs (Intel Xeon).", "r²SCAN single point (14 atoms, 240 k-points): 21 s on 4 vCPUs (Intel Xeon).", "Together these used 2.2 vCPU-minutes."]}}